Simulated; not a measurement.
{"formula": "Li3LuAs2", "space_group": "P-3m1", "property": "refractive index and optical absorption", "method": {"name": "r²SCAN by independent particles, moved to HSE06's gap, without excitons, local fields, phonons or spin–orbit coupling", "program": "dft", "known_error": "In our tests on 54 crystals with direct gaps over 1.2 eV, it missed the refractive index measured below the gap by 3% on average, while Abbe numbers were about a quarter too high, and absorption near the edge was often only half the measured."}, "caution": "Some of these results are doubtful; see the notes after them.", "values": {"refractive_index_at_long_wavelengths": 3.2, "electronic_permittivity": 10.2, "refractive_index_at_589_nm": 4.17, "refractive_index_at_589_nm_by_polarisation": {"across c": 4.11, "along c": 4.34}, "birefringence_at_long_wavelengths": 0.021, "birefringence_at_589_nm": 0.237, "abbe_number": null, "onset_of_direct_absorption_at_1_per_μm_eV": 1.96, "onset_above_band_gap_eV": 1.3, "onset_of_direct_absorption_at_10_per_μm_eV": 2.09, "direct_absorption_at_589_nm_per_μm": 10, "efficiency_of_an_ideal_solar_cell_0.5_μm_thick_by_direct_absorption_percent": 5.0}, "structure": {"cell": {"a": 4.176, "c": 6.671}, "sites": [["Li", "1a", 0, 0, 0], ["Li", "2d", "1/3", "2/3", 0.1497], ["Lu", "1b", 0, 0, 0.5], ["As", "2d", "1/3", "2/3", 0.7464]], "relaxed_in": "r²SCAN", "starting_structure": "a calculated one, made by putting other elements into a structure from the Materials Project or the Crystallography Open Database and relaxing it with the learned potential PET-OMat"}, "ground_state": {"method": "r²SCAN", "program": "dft", "energy_above_hull_meV_per_atom": 4, "magnetic_order": "none"}, "notes_on_the_results": {"notes": ["Every transition is moved up by 0.28 eV, which makes the least direct gap 1.96 eV, as in HSE06. The band gap in HSE06 is 0.66 eV, and without phonons nothing is absorbed between the two.", "The transition across r²SCAN's least direct gap, at L, is allowed: its Kane energy 2|p|²/m is 2.34 eV, as a mean over polarisations (1.1 across c and 4.8 along c).", "Up to 9 eV, the mean ε₂, smoothed by 0.1 eV, has peaks of 15 at 2.9 eV and 12 at 5.7 eV.", "Light of 589 nm lies above the direct gap, so the index there is the real part of a complex one, which we haven't tested and which can change fast with the wavelength. The mean index rises by 0.3618 from 656 to 486 nm, for an Abbe number of 8.8, which doesn't count, since the crystal absorbs at or near those wavelengths.", "Sunlight (AM1.5G) offers 61.1 mA/cm² above the band gap of 0.66 eV, of which a film 500 nm thick on a mirror, with no reflection at its front, absorbs 15.4 by direct transitions. With only the radiative loss of a perfect absorber with that gap, a film's efficiency would be 5.0%. With so indirect a gap a real film also absorbs with a phonon's help, as silicon does, and could be far more efficient.", "Spin–orbit coupling, which is left out, narrows the band gap by 0.05 eV, and may move the onsets by as much.", "The onsets share the error of HSE06's gap. In our tests on 27 semiconductors to which it gave under 1 eV, HSE06 missed the measured gap by 0.2 eV on average.", "The remaining notes are on the crystal's structure and ground state.", "In r²SCAN, a gap as narrow as this crystal's is often half the real one, or less."]}, "run_times": {"this_property": ["HSE06 single point with band energies (6 atoms, 196 k-points, bands at 3 k-points): 12 s on 16 vCPUs (AMD EPYC).", "r²SCAN single point with independent-particle optics (6 atoms, 450 k-points, 59 bands, k·p interpolation between the k-points): 44 s on 4 vCPUs (Intel Xeon).", "r²SCAN single point with independent-particle optics (6 atoms, 450 k-points, 1 k-point for the optics, 15 empty bands): 19 s on 4 vCPUs (Intel Xeon).", "Together these used 7.4 vCPU-minutes."]}}